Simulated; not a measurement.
{"step": "Ir(EtCp)(cod)* → Ir(cyclo[CH2CH2CHCHCH2CHCHCH])(EtCp)* + H*", "covered_by": "Al*, 8 in the cell, or 4.5 a nm²", "abbreviations": {"EtCp": "ethylcyclopentadienyl, C7H9", "cod": "1,5-cyclooctadiene, C8H12"}, "face": "IrAl(110)", "about": "Part of a network of reactions for the thermal atomic layer deposition of IrAl on itself. The slab was cut from the crystal at rev-vdW-DF2's lattice (a = 3.006 Å), and is 6.5 Å thick, with its lowest 50% of atoms held and Al and Ir outermost. In rev-vdW-DF2 it had the lowest surface energy, by only 1 to 3%, of 8 endings of 5 low-index faces that aren't polar, each in its smallest cell, at chemical potentials midway between those of the film's equilibria with its two neighbouring solids. In rev-vdW-DF2's tests of this slab with Cl, CO and an adatom, a finer k-mesh than the energies' moved an energy of adsorption by up to 0.04 eV (2.2%), a wider cell (where the site was the same) by 0.02 eV (1.0%), and more held layers by 0.08 eV (4.1%), where the percentages are of those energies' mean size.", "method": "Plane-wave PAW DFT in our DFT code. rev-vdW-DF2 made the structures and vibrations, from starts that learned potentials proposed, and r²SCAN+rVV10, optB88-vdW and RPBE are single points on those structures. optB88-vdW is close kin to rev-vdW-DF2, so their agreement shows little. RPBE has no dispersion, so it binds large fragments too weakly, to the slab and to each other. A star marks what is adsorbed. Energies are electronic, with no zero-point energy unless they say so. PET-MAD ran with D3 dispersion. The slab is Al56Ir56, with its lowest 56 atoms held, in a cell of 1.79 nm² by 27.5 Å, with a dipole correction. Its k-mesh is 2×2 shifted for structures and 2×2 shifted for energies, which are extrapolated from a Gaussian smearing of 0.2 eV. Each energy had a search for lower electronic states. rev-vdW-DF2's also tested for a magnet, and the other methods have spin only where it found one. In a bond or a structure the slab's atoms are marked (s) and the layer's (l), and z is from the slab's highest atom under the layer alone. Atoms count as bonded within 1.22 times the sum of their covalent radii plus 0.1 Å, and hollows of different stacking aren't told apart. Wavenumbers are with the slab held still, so by the reduced mass the stretch of a bond to one of its atoms is too low, by up to about half where that atom is much the lighter. The layer is held still too, so the stretch of a heavy atom's bond to one of its light atoms can be several times too low. The layer serves as the surface. Its atoms stay near their places in the lowest arrangement found in which all touch the slab, and none of the slab's moves by over about 1.8 Å. Each energy is taken against that layer alone. Whatever the equation names is added to the whole layer. Whether such a layer would form, or last at a process's temperature, isn't tested here. Each reactant and product is at its lowest found, in a cell of its own with the whole layer.", "the_layer_alone_in_rev-vdW-DF2": {"copies_by_their_bonds": {"Al to 2 Al and 2 Ir": 8}, "contacts_of_bonding_length_between_copies": {"Al–Al": 2}}, "search": "The learned potential PET-MAD began 18 scans and 40 guesses with the bonds half made, and refined the lowest. DFT tried 2 of its lowest paths, and a lower one may exist. Moves between sites are taken to be faster than the step.", "known_errors": ["Against 15 barriers of small molecules on Ru, Rh, Ir and NiAl, derived from measurements (three are those of functionals that match molecular beams, one of them RPBE), the mean absolute error was 0.41 eV (46% of the mean size) in rev-vdW-DF2, 0.50 (55%) in r²SCAN+rVV10, 0.35 (39%) in optB88-vdW and 0.16 (18%) in RPBE. On average rev-vdW-DF2 put the 7 from the gas 0.56 eV (77%) too low, the 5 splittings on the surface 0.29 eV (31%) too low and the 3 recombinations 0.28 eV (22%) too high. In rev-vdW-DF2, 29 differences between them of over 0.2 eV (0.87 on average) were 58% off, and 86% had the right sign. So rev-vdW-DF2 missed our pass mark (0.2 eV and 25%, with differences under 50% off and 85% right in sign). RPBE met it. Trends between faces are barely tested. No measured case had a halogen, a precursor or a large ligand, or was on Mo or a silicide.", "In all 26 whole reactions that were checked against tabulated enthalpies (of metal halides, carbonyls and RuO₄), all four methods put the way from the gaseous precursor to the film too far uphill, by a mean 1.6 to 1.9 eV a molecule (47% to 57% of the mean size). Their spread doesn't show this error, and how it's shared among the steps is unknown.", "That check is of clean faces. Among spectators only two values were checked, water's binding among O on Ru and CO's barrier to burning among O on Rh (with 0.44 of a layer, against the measured 0.5), and the mean absolute error was 0.18 eV (20% of the mean size) in rev-vdW-DF2, 0.33 (37%) in r²SCAN+rVV10, 0.18 (21%) in optB88-vdW and 0.27 (30%) in RPBE. These are too few for a pass.", "A lower arrangement may exist. A fragment that is no step's reactant has seldom had such a start.", "Of 161 random states and tops on covered faces, a search twice as long from another seed found one lower by over 0.1 eV for 29 (18%), by 1.12 eV at most, and only a higher one for 25. It found one for 1 of the 2 that had none.", "In 14 random cases with no spin in the narrower cells, VASP's r²SCAN+rVV10 gave the saddles' heights over their two ends within 0.008 eV of this program's on average (1.0% of their mean size), and 0.04 eV at worst."], "outcome": "The top is a saddle that was converged on DFT's forces, with a negative curvature along its mode. DFT relaxations from its two sides gave the structures before and after it. Those could stop at 0.05 eV/Å, so either may be a shelf and no true minimum.", "top_above_the_reactants_eV": {"covered": {"rev-vdW-DF2": 0.88, "r²SCAN+rVV10": 0.87, "optB88-vdW": 0.93, "RPBE": 0.99, "range": "0.12 eV, 13% of their mean size (0.06 eV without RPBE)"}, "clean": {"rev-vdW-DF2": 0.48, "r²SCAN+rVV10": 0.39, "optB88-vdW": 0.6, "RPBE": 0.61}}, "top_above_the_free_molecule_eV": {"covered": {"rev-vdW-DF2": -1.92, "r²SCAN+rVV10": -2.27, "optB88-vdW": -2.09, "RPBE": -0.27, "range": "2.00 eV, 122% of their mean size (0.35 eV without RPBE)", "signs": "agree"}, "clean": {"rev-vdW-DF2": -0.49, "r²SCAN+rVV10": -0.76, "optB88-vdW": -0.54, "RPBE": 1.08}}, "rise_of_the_top_from_the_clean_face_eV": {"rev-vdW-DF2": -1.43, "r²SCAN+rVV10": -1.51, "optB88-vdW": -1.55, "RPBE": -1.35, "range": "0.20 eV, 14% of their mean size (0.12 eV without RPBE)", "signs": "agree"}, "rates": {"about": "By transition-state theory, at kT/h over the highest in free energy of the top and the two sides, with no tunnelling, diffusion or count of equivalent paths. Where two fragments meet, a constant is per site, and is to be multiplied by both coverages. The adsorbate's atoms vibrate harmonically on a rigid slab, with imaginary modes and those under 50 cm⁻¹ raised to that, which understates the entropy of what is loosely bound. They leave out the layer's own vibrations and the entropy of its arrangements. The products apart have no energy here, so no rise to them is counted.", "°C": [200, 300, 400], "forward": {"rev-vdW-DF2_zero_point_change_to_the_top_eV": -0.19, "rev-vdW-DF2_prefactor_over_the_top_at_300_°C_per_s": "6.9e+12", "log10_rate_constant_per_s": {"rev-vdW-DF2": [5.4, 6.8, 7.8], "r²SCAN+rVV10": [5.5, 6.9, 7.8], "optB88-vdW": [4.9, 6.3, 7.4], "RPBE": [4.3, 5.8, 6.9], "range": [1.2, 1.1, 0.9], "range_without_RPBE": [0.6, 0.6, 0.4]}}, "from_the_gas": {"about": "Of an ideal gas that is trapped at every collision, and then either leaves or takes this step, on 15 sites a nm².", "collisions_per_site_and_s_at_10_Pa": [4100.0, 3700.0, 3400.0], "log10_chance_per_collision": {"rev-vdW-DF2": [0.0, 0.0, 0.0], "r²SCAN+rVV10": [0.0, 0.0, 0.0], "optB88-vdW": [0.0, 0.0, 0.0], "RPBE": [-0.7, -1.3, -1.8], "range": [0.7, 1.3, 1.8], "range_without_RPBE": [0.0, 0.0, 0.0]}}}, "in_rev-vdW-DF2": {"apart": {"Ir(EtCp)(cod)*": "Ir to 2 Al; C to 1 Al"}, "along_the_path": {"before": {"eV_against_the_top_on_the_structures_mesh": -0.88, "parting_C22–H24_Å": 1.11, "bonded": "Ir to 2 Al; C to 1 Al"}, "top": {"eV_against_the_top_on_the_structures_mesh": 0.0, "parting_C22–H24_Å": 1.45, "bonded": "Ir to 2 Al; C to 1 Al (×3); H to 1 Al and 1 Ir"}, "after": {"eV_against_the_top_on_the_structures_mesh": -0.6, "parting_C22–H24_Å": 2.66, "bonded": "Ir to 2 Al; C to 1 Al (×2); H to 1 Ir"}}, "at_the_top": {"bonds_to_the_slab_Å": {"Ir1–Al(l)": [2.42, 2.45], "C16–Al(l)": [2.0], "C20–Al(l)": [2.29], "C22–Al(l)": [2.5], "H24–Ir(s)": [1.92], "H24–Al(l)": [1.96]}, "own_bonds_Å": {"C2–C6": 1.52, "C6–C9": 1.49, "C9–C10": 1.37, "Ir1–C12": 2.21, "C10–C12": 1.45, "Ir1–C14": 2.25, "C12–C14": 1.44, "C9–C16": 1.49, "C14–C16": 1.52, "Ir1–C18": 2.27, "C18–C20": 1.44, "C20–C22": 1.45, "C22–C25": 1.51, "Ir1–C28": 2.21, "C25–C28": 1.53, "Ir1–C30": 2.14, "C28–C30": 1.43, "C30–C32": 1.51, "C18–C35": 1.54, "C32–C35": 1.54}, "bader_charge_e": -2.29, "bader_charges_e": {"Ir1": -0.82, "C2": 0.03, "C6": 0.04, "C9": -0.04, "C10": -0.04, "C12": -0.1, "C14": -0.14, "C16": -0.62, "C18": -0.07, "C20": -0.28, "C22": -0.13, "C25": 0.04, "C28": -0.13, "C30": -0.07, "C32": 0.05, "C35": 0.05}, "work_function_eV": {"the_layer_alone": 4.32, "with_it": 3.89}, "wavenumbers_cm-1": "1006i 33 43 51 63 73 91 102 105 125 133 177 182 193 208 230 237 268 281 305 320 343 373 379 431 443 479 514 566 578 605 625 683 688 708 748 761 770 781 791 817 833 841 861 862 881 892 921 929 939 948 963 970 980 998 1010 1032 1041 1055 1058 1065 1079 1120 1149 1158 1165 1182 1202 1217 1222 1230 1259 1271 1287 1297 1308 1321 1325 1333 1347 1362 1370 1382 1389 1413 1426 1432 1443 1453 1456 1517 2689 2869 2881 2907 2908 2933 2941 2944 2947 2951 2955 2965 2979 3000 3004 3012 3012 3046 3073 3107", "structure_Å": "Ir1 0.00 0.00 3.63; C2 -1.15 5.36 5.42; H3 -2.06 4.74 5.34; H4 -1.45 6.41 5.25; H5 -0.77 5.28 6.45; C6 -0.10 4.93 4.40; H7 -0.52 5.07 3.38; H8 0.77 5.61 4.43; C9 0.38 3.52 4.53; C10 -0.08 2.55 5.37; H11 -0.90 2.66 6.09; C12 0.71 1.34 5.24; H13 0.89 0.69 6.10; C14 1.59 1.51 4.12; H15 2.57 1.02 4.06; C16 1.50 2.98 3.71; H17 2.45 3.51 3.92; C18 1.02 -1.58 4.90; H19 1.93 -1.09 5.26; C20 1.29 -2.47 3.80; H21 2.35 -2.65 3.54; C22 0.30 -3.31 3.15; H23 0.60 -4.35 2.96; H24 0.19 -3.08 1.72; C25 -1.15 -3.06 3.50; H26 -1.77 -3.59 2.76; H27 -1.39 -3.50 4.48; C28 -1.54 -1.58 3.47; H29 -2.27 -1.35 2.67; C30 -1.69 -0.81 4.67; H31 -2.49 -0.05 4.68; C32 -1.30 -1.33 6.03; H33 -1.29 -0.48 6.73; H34 -2.08 -2.02 6.41; C35 0.08 -2.02 6.04; H36 -0.03 -3.11 6.01; H37 0.59 -1.80 6.99; Al(l) -1.10 1.20 1.84; Al(l) 1.03 -1.31 1.83; Al(l) 1.27 3.25 1.74; Ir(s) -0.07 -2.74 -0.16"}}, "notes": ["Ir(EtCp)(cod)* is bound differently on the clean face (no bond to the slab), so the two faces' values are of unlike states.", "The two faces' tops are bound in unlike ways, so their difference includes a change of path."], "run_times": ["a search for a fragment's layers with the learned potential PET-MAD (148 atoms): 2,341 s on 16 vCPUs (AMD EPYC).", "anneals by molecular dynamics, and relaxations with a learned potential, and not DFT (120 atoms): 114 s on one shared H100.", "relaxations with a learned potential, and not DFT (120 atoms): 1 s on one shared H100.", "rev-vdW-DF2 relaxation of a slab in our DFT code, 5 runs (120 atoms): 104 to 224 s each on 16 vCPUs (AMD EPYC).", "rev-vdW-DF2 single point on a slab in our DFT code, with a search for lower electronic states, 4 runs (120 to 157 atoms): 38 to 597 s each on 16 vCPUs (AMD EPYC).", "a search for a fragment's poses with the learned potential PET-MAD (157 atoms): 3,417 s on 16 vCPUs (AMD EPYC).", "a search for a step's saddles with the learned potential PET-MAD (157 atoms): 2,428 s on 16 vCPUs (AMD EPYC).", "rev-vdW-DF2 search for a saddle and its ends in our DFT code, with the learned potential PET-MAD choosing the steps (157 atoms): 2,277 s on 16 vCPUs (Intel Xeon).", "r²SCAN+rVV10 single point on a slab in our DFT code, with a search for lower electronic states, 2 runs (120 to 157 atoms): 245 to 320 s each on 16 vCPUs (AMD EPYC).", "optB88-vdW single point on a slab in our DFT code, with a search for lower electronic states, 2 runs (120 to 157 atoms): 63 to 75 s each on 16 vCPUs (AMD EPYC).", "RPBE single point on a slab in our DFT code, with a search for lower electronic states, 2 runs (120 to 157 atoms): 44 to 49 s each on 16 vCPUs (AMD EPYC).", "rev-vdW-DF2 force constants of an adsorbate by finite differences in our DFT code, 7 runs (157 atoms): 1,223 to 1,694 s each on 16 vCPUs (AMD EPYC)."]}